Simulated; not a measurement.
{"subject": "A step of wet etching: the B–O bond of BF₂–OSi(OH)₃, attacked in water by H₃O⁺ (hydrolysis), with 3 further water molecules", "context": "The cluster is a free molecule that stands for one site of borosilicate glass, with no lattice to hold it. The etchant is met in acid baths. Clusters and etchants are crossed systematically, so this needn't be a workable etch, and one step's rate isn't a film's etch rate.", "cluster_smiles": "O[Si](O)(O)[O:2][B:1](F)F", "etchant_smiles": "[OH3+:3]", "numbered_atoms": "1 is the centre, 2 leaves it, and 3 or an atom like it attacks. Protons on N, O, S and halogens are free to move, so the names are of the starting forms.", "total_charge": 1, "method": {"search": "A learned potential (OrbMol-v2), with a correction for the solvent that we fitted to DFT, searched at random for the complexes, intermediates and saddles, with protons passing directly or by way of the other molecules. It kept only paths on which the named etchant breaks the named bond, though a water may bind the centre too, and which leave the cluster's other bonds whole. So an attack by another of the molecules, on another bond or on a capping group may be faster. Most of that search ran on a quicker network that we taught to copy the potential, which then refined the lowest. All structures are closed shells, so no path by way of radicals, or of the solid's own electrons and holes, was searched.", "structures_and_vibrations": "B3LYP-D4 in PySCF, in a C-PCM continuum of water with SMD's radii (but at least 2 Å for metals), then converged the lowest candidates, followed each saddle downhill to both its ends by relaxations in short steps, and gave the vibrations, by differences of its forces. Its basis is def2-SVP on H to F, and def2-TZVP on heavier atoms without the main groups' f functions, with diffuse functions on N, chalcogens and halogens. Every structure, vibration and energy here is from DFT or beyond. ", "energies": "Final energies are single points by PySCF, in the def2-TZVPD basis with density fitting, in SMD's continuum of water at 25 °C, with SMD18's radii for Br and I and at least 2 Å for each metal. Elements past Kr have def2's scalar-relativistic core potentials, and there is no other relativity, no spin–orbit coupling and no counterpoise correction. The second continuum is C-PCM, with 1.2 times the van der Waals radii (1.32 Å for H, and at least 2.4 Å for metals) and no surface tensions. The values in a vacuum are on the same structures. There most ions with two or more negative charges don't bind their last electrons, which only the basis holds in. CCSD(T) is a composite estimate of its basis limit in a vacuum, with ωB97M-V's solvation energy added: Hartree–Fock in quadruple zeta, MP2's correlation extrapolated from triple and quadruple zeta (both by PySCF), and Psi4's DLPNO-CCSD(T) less its local MP2 in triple zeta, with its normal cut-offs, but for a tight one on pairs and looser ones on triples. The bases are jun-cc-pV(n+d)Z for H, B to F and Al to Cl, cc-pwCVnZ for the d block, and aug-cc-pwCVnZ less its highest diffuse shell for the heavier p block, with core potentials from Cu on. The d block's outer cores and the heavier p block's d shells are correlated, and other cores are frozen. On 14 small reactions of ours, the local approximation was 0.014 eV (0.6% of their mean size) from canonical CCSD(T) on average, and at most 0.04 eV (3%), and bound every complex a little too weakly.", "charges_and_bond_orders": "Charges, Wiberg's bond orders (both in intrinsic atomic orbitals) and frontier levels are ωB97M-V's in SMD. Atoms are numbered by their lines in that point's own structure, and angles are in degrees.", "free_energies": "A free energy adds to each method's energy the zero-point and thermal terms of a rigid rotor and harmonic oscillator, with Grimme's free-rotor entropy for soft modes, at 1 mol/L. Each state is the lowest arrangement that was found for it, with no symmetry number or entropy of conformers, so values are for one bond. Changes of conformer and of hydrogen bonds, the moves of protons away from an intermediate's centre or within the reactants' and products' complexes, and a metal's uptake of water are all taken to be fast.", "barriers_and_rates": "The barrier is the largest rise in free energy along the path, from the separate reactants, their complex, or any intermediate that is reached before that rise's top. B3LYP-D4, with estimated thermal terms, judges which minima off the path are so reached. But where such a minimum seemed deep enough to raise the barrier, and its way in lay within about 30 kJ/mol of that top, ωB97M-V at 25 °C settles it for all methods. Every method's barrier is along the path that is lowest by ωB97M-V, which needn't be its own lowest. Rates are Eyring's, with no tunnelling or recrossing. The continuum is that of pure water at 25 °C at every temperature, which is a rough stand-in for a hot or concentrated bath, and its own entropy is counted in the energy. Bringing molecules together costs a gas's entropy here, so a barrier from the separate reactants probably grows too fast with temperature, by roughly 15 kJ/mol in 100 K, and these rates give no reliable activation energy."}, "known_errors": "These calculations missed their check against measurements, in every method. On 31 measured rates of molecules in water, ωB97M-V's barriers are 13 kJ/mol (17%) off on average, which is over a hundredfold in rate. It orders 49 of 53 clearly different pairs of molecules' rates rightly, but its differences are about as far off as the measured ones are large. Against 19 etch rates of Si, Ge and their compounds, each taken as one site's barrier, it's 27 kJ/mol (30%) off, and orders only 16 of 21 clear pairs rightly, so it doesn't predict selectivities. Its 22 activation energies are 30 kJ/mol (51%) too low on average. No molecule tested an oxidation, fluoride's attack on Si, or any bond of Si or Ge but Si–O, and nothing tested HfO₂, ZrO₂, a low-k film or any III–V compound but AlN. For four reactions of fluoroborates, ωB97M-V's barriers are 16 kJ/mol (17%) off on average. Water's own path also runs in such a bath, so a barrier above water's doesn't mean that this etchant slows the step. In our own tests, three new searches in place of the one, with an earlier and less thorough way of following them up, moved 102 barriers by 4 kJ/mol (6%) on average, 13 of them by over 10, and by at most 26. Converging and vibrating the structures again in a triple-zeta basis on every atom moved 21 smaller cases' barriers by 1.2 kJ/mol (1.4%) on average, and by at most 4. The forces leave out the grid's response. Adding it, on a finer grid, moved 34 structures' free energies by 0.3 kJ/mol on average (0.4% of a typical barrier), and by at most 3.", "separate_reactants": {"about": "The zero of every level is the cluster alone at 1 mol/L, and the etchant together with its waters at 1 mol/L, each in the continuum.", "cluster": {"centre": "B6", "centre's_charge": 1.18, "centre's_neighbours": [{"atoms": "B6–O5", "group": "O(Si), which leaves", "length_ang": 1.337, "bond_order": 1.03, "charge": -0.87, "hydrogen_bonds_accepted": 0}, {"atoms": "B6–F7", "group": "F", "length_ang": 1.334, "bond_order": 0.87, "charge": -0.44, "hydrogen_bonds_accepted": 0, "angle_from_the_leaving_atom": 121}, {"atoms": "B6–F8", "group": "F", "length_ang": 1.338, "bond_order": 0.86, "charge": -0.44, "hydrogen_bonds_accepted": 0, "angle_from_the_leaving_atom": 123}], "highest_filled_eV": -11.896, "lowest_empty_eV": 0.485}, "etchant_with_its_waters": {"molecules": "H₃O⁺ + 3 H₂O", "highest_filled_eV": -12.24, "imaginary_modes_counted_as_real_per_cm": ["30i"]}}, "mechanism": "associative: the centre takes a new group, and the bond breaks afterwards", "lowest_path_found": [{"point": "the reactants' complex", "molecules": "BSiH₃O₄F₂ + H₃O⁺ + 3 H₂O", "free_energy_at_25_C_kJ_per_mol": {"ωB97M-V": 31.5, "PBE0-D3(BJ)": 27.5, "r²SCAN-D4": 25.7, "LC-ωPBE-D3(BJ)": 33.9, "ωB97M-V in C-PCM": 36.8}, "energy_without_thermal_terms_by_ωB97M-V_kJ_per_mol": -37.9, "centre": "B6", "centre's_charge": 1.16, "centre's_neighbours": [{"atoms": "B6–O5", "group": "O(Si), which leaves", "length_ang": 1.343, "bond_order": 1.01, "charge": -0.87, "hydrogen_bonds_accepted": 1}, {"atoms": "B6–F7", "group": "F", "length_ang": 1.335, "bond_order": 0.87, "charge": -0.43, "hydrogen_bonds_accepted": 0, "angle_from_the_leaving_atom": 122}, {"atoms": "B6–F8", "group": "F", "length_ang": 1.332, "bond_order": 0.88, "charge": -0.43, "hydrogen_bonds_accepted": 0, "angle_from_the_leaving_atom": 121}], "imaginary_modes_counted_as_real_per_cm": ["34i"]}, {"point": "saddle 1", "what": "Between the two ends of its descents, B6–O11 forms and H18 moves from O12 to O9.", "unstable_mode_per_cm": "401i", "that_mode_mostly_changes": ["O9–H18", "O12–H18"], "free_energy_at_25_C_kJ_per_mol": {"ωB97M-V": 33.4, "PBE0-D3(BJ)": 27.0, "r²SCAN-D4": 23.7, "LC-ωPBE-D3(BJ)": 34.7, "ωB97M-V in C-PCM": 33.0}, "energy_without_thermal_terms_by_ωB97M-V_kJ_per_mol": -30.6, "centre": "B6", "centre's_charge": 1.16, "centre's_neighbours": [{"atoms": "B6–O5", "group": "O(Si), which leaves", "length_ang": 1.339, "bond_order": 1.02, "charge": -0.87, "hydrogen_bonds_accepted": 0}, {"atoms": "B6–F7", "group": "F", "length_ang": 1.335, "bond_order": 0.86, "charge": -0.44, "hydrogen_bonds_accepted": 0, "angle_from_the_leaving_atom": 123}, {"atoms": "B6–F8", "group": "F", "length_ang": 1.333, "bond_order": 0.87, "charge": -0.43, "hydrogen_bonds_accepted": 0, "angle_from_the_leaving_atom": 120}], "other_changing_bonds": [{"atoms": "O9–H18", "length_ang": 1.245, "bond_order": 0.39}, {"atoms": "O12–H18", "length_ang": 1.177, "bond_order": 0.45}]}, {"point": "intermediate 1", "what": "an adduct", "molecules": "BSiH₅O₅F₂ + H₃O⁺ + 2 H₂O", "free_energy_at_25_C_kJ_per_mol": {"ωB97M-V": 3.8, "PBE0-D3(BJ)": 1.6, "r²SCAN-D4": -0.4, "LC-ωPBE-D3(BJ)": 3.8, "ωB97M-V in C-PCM": 20.2}, "energy_without_thermal_terms_by_ωB97M-V_kJ_per_mol": -83.9, "centre": "B6", "centre's_charge": 1.05, "centre's_neighbours": [{"atoms": "B6–O5", "group": "O(Si), which leaves", "length_ang": 1.427, "bond_order": 0.81, "charge": -0.91, "hydrogen_bonds_accepted": 0}, {"atoms": "B6–F7", "group": "F", "length_ang": 1.401, "bond_order": 0.74, "charge": -0.51, "hydrogen_bonds_accepted": 0, "angle_from_the_leaving_atom": 113}, {"atoms": "B6–F8", "group": "F", "length_ang": 1.397, "bond_order": 0.74, "charge": -0.51, "hydrogen_bonds_accepted": 0, "angle_from_the_leaving_atom": 111}, {"atoms": "B6–O10", "group": "OH₂", "length_ang": 1.551, "bond_order": 0.59, "charge": -0.61, "hydrogen_bonds_accepted": 0, "angle_from_the_leaving_atom": 111}]}, {"point": "saddle 2", "what": "Between the two ends of its descents, H18 moves from O11 to O5.", "unstable_mode_per_cm": "437i", "that_mode_mostly_changes": ["O5–H18", "O11–H18"], "free_energy_at_25_C_kJ_per_mol": {"ωB97M-V": 8.0, "PBE0-D3(BJ)": 5.2, "r²SCAN-D4": -0.2, "LC-ωPBE-D3(BJ)": 5.3, "ωB97M-V in C-PCM": 23.3}, "energy_without_thermal_terms_by_ωB97M-V_kJ_per_mol": -57.7, "note": "By ωB97M-V, with the thermal terms, it lies under a neighbouring minimum, and so is no barrier from that side.", "centre": "B6", "centre's_charge": 1.05, "centre's_neighbours": [{"atoms": "B6–O5", "group": "O(Si), which leaves", "length_ang": 1.491, "bond_order": 0.68, "charge": -0.83, "hydrogen_bonds_accepted": 1}, {"atoms": "B6–F7", "group": "F", "length_ang": 1.386, "bond_order": 0.77, "charge": -0.49, "hydrogen_bonds_accepted": 0, "angle_from_the_leaving_atom": 109}, {"atoms": "B6–F8", "group": "F", "length_ang": 1.391, "bond_order": 0.76, "charge": -0.48, "hydrogen_bonds_accepted": 0, "angle_from_the_leaving_atom": 109}, {"atoms": "B6–O10", "group": "OH₂", "length_ang": 1.503, "bond_order": 0.65, "charge": -0.62, "hydrogen_bonds_accepted": 0, "angle_from_the_leaving_atom": 110}], "other_changing_bonds": [{"atoms": "O5–H18", "length_ang": 1.238, "bond_order": 0.37}, {"atoms": "O11–H18", "length_ang": 1.182, "bond_order": 0.44}]}, {"point": "intermediate 2", "what": "an adduct", "molecules": "BSiH₆O₅F₂⁺ + 3 H₂O", "free_energy_at_25_C_kJ_per_mol": {"ωB97M-V": 13.1, "PBE0-D3(BJ)": 10.7, "r²SCAN-D4": 6.0, "LC-ωPBE-D3(BJ)": 11.4, "ωB97M-V in C-PCM": 22.8}, "energy_without_thermal_terms_by_ωB97M-V_kJ_per_mol": -60.1, "centre": "B6", "centre's_charge": 1.07, "centre's_neighbours": [{"atoms": "B6–O5", "group": "OH(Si), which leaves", "length_ang": 1.526, "bond_order": 0.62, "charge": -0.77, "hydrogen_bonds_accepted": 0}, {"atoms": "B6–F7", "group": "F", "length_ang": 1.379, "bond_order": 0.78, "charge": -0.48, "hydrogen_bonds_accepted": 0, "angle_from_the_leaving_atom": 108}, {"atoms": "B6–F8", "group": "F", "length_ang": 1.383, "bond_order": 0.77, "charge": -0.48, "hydrogen_bonds_accepted": 0, "angle_from_the_leaving_atom": 107}, {"atoms": "B6–O10", "group": "OH₂", "length_ang": 1.486, "bond_order": 0.68, "charge": -0.62, "hydrogen_bonds_accepted": 0, "angle_from_the_leaving_atom": 109}]}, {"point": "held point 1", "what": "No lower saddle was found for this part, in which B6–O5 breaks and H18 moves from O10 to O12. In its place this is the structure relaxed with O5–B6 held apart, from which DFT falls to the bonded side when it's let go.", "force_left_on_that_bond_eV_per_ang": 0.11, "free_energy_at_25_C_kJ_per_mol": {"ωB97M-V": 45.6, "PBE0-D3(BJ)": 43.5, "r²SCAN-D4": 41.9, "LC-ωPBE-D3(BJ)": 48.1, "ωB97M-V in C-PCM": 59.6}, "energy_without_thermal_terms_by_ωB97M-V_kJ_per_mol": -19.1, "centre": "B6", "centre's_charge": 1.16, "centre's_neighbours": [{"atoms": "B6–O5", "group": "OH(Si), which leaves", "length_ang": 3.096, "bond_order": 0.03, "charge": -0.92, "hydrogen_bonds_accepted": 0}, {"atoms": "B6–F7", "group": "F", "length_ang": 1.335, "bond_order": 0.87, "charge": -0.44, "hydrogen_bonds_accepted": 0, "angle_from_the_leaving_atom": 91}, {"atoms": "B6–F8", "group": "F", "length_ang": 1.335, "bond_order": 0.87, "charge": -0.43, "hydrogen_bonds_accepted": 0, "angle_from_the_leaving_atom": 91}, {"atoms": "B6–O10", "group": "OH", "length_ang": 1.342, "bond_order": 1.03, "charge": -0.72, "hydrogen_bonds_accepted": 1, "angle_from_the_leaving_atom": 89}], "other_imaginary_modes_counted_as_real_per_cm": ["20i"]}, {"point": "the products' complex", "molecules": "SiH₄O₄ + BH₄O₂F₂⁺ + 2 H₂O", "free_energy_at_25_C_kJ_per_mol": {"ωB97M-V": 9.4, "PBE0-D3(BJ)": 4.4, "r²SCAN-D4": 2.1, "LC-ωPBE-D3(BJ)": 8.1, "ωB97M-V in C-PCM": 17.8}, "energy_without_thermal_terms_by_ωB97M-V_kJ_per_mol": -70.6, "centre": "B6", "centre's_charge": 1.09, "centre's_neighbours": [{"atoms": "B6–O5", "group": "OH(Si), which leaves", "length_ang": 5.636, "bond_order": 0, "charge": -0.9, "hydrogen_bonds_accepted": 0}, {"atoms": "B6–F7", "group": "F", "length_ang": 1.381, "bond_order": 0.78, "charge": -0.49, "hydrogen_bonds_accepted": 0}, {"atoms": "B6–F8", "group": "F", "length_ang": 1.379, "bond_order": 0.78, "charge": -0.49, "hydrogen_bonds_accepted": 0}, {"atoms": "B6–O10", "group": "OH₂", "length_ang": 1.517, "bond_order": 0.63, "charge": -0.61, "hydrogen_bonds_accepted": 0}, {"atoms": "B6–O12", "group": "OH₂", "length_ang": 1.498, "bond_order": 0.66, "charge": -0.62, "hydrogen_bonds_accepted": 0}]}], "barrier": {"at_25_C_kJ_per_mol": {"ωB97M-V": 45.6, "PBE0-D3(BJ)": 43.5, "r²SCAN-D4": 42.3, "LC-ωPBE-D3(BJ)": 48.1, "ωB97M-V in C-PCM": 59.6}, "range_over_the_methods_kJ_per_mol": 17.3, "that_range_as_percent_of_ωB97M-V's_barrier": 38, "by_ωB97M-V_it_runs": "from the separate reactants to held point 1", "its_parts_by_ωB97M-V_kJ_per_mol": {"energy_in_a_vacuum": 36.6, "the_continuum": -55.7, "zero_point_energy": 9.4, "thermal_enthalpy": -3.0, "minus_T_times_entropy": 58.3}, "the_same_rise_by_the_structures'_B3LYP-D4_kJ_per_mol": 38.4}, "rates": [{"celsius": 25, "barrier_by_ωB97M-V_kJ_per_mol": 45.6, "log10_of_the_rate_per_second_with_1_mol_per_L_of_etchant": {"ωB97M-V": 4.8, "PBE0-D3(BJ)": 5.2, "r²SCAN-D4": 5.4, "LC-ωPBE-D3(BJ)": 4.4, "ωB97M-V in C-PCM": 2.3}, "log10_of_the_dilute_rate_constant_from_the_separate_reactants_by_ωB97M-V_L_per_mol_s": 4.8}, {"celsius": 80, "barrier_by_ωB97M-V_kJ_per_mol": 56.4, "log10_of_the_rate_per_second_with_1_mol_per_L_of_etchant": {"ωB97M-V": 4.5, "PBE0-D3(BJ)": 4.8, "r²SCAN-D4": 5.1, "LC-ωPBE-D3(BJ)": 4.2, "ωB97M-V in C-PCM": 2.4}}, {"celsius": 160, "barrier_by_ωB97M-V_kJ_per_mol": 72.1, "log10_of_the_rate_per_second_with_1_mol_per_L_of_etchant": {"ωB97M-V": 4.3, "PBE0-D3(BJ)": 4.5, "r²SCAN-D4": 4.7, "LC-ωPBE-D3(BJ)": 4.0, "ωB97M-V in C-PCM": 2.6}}], "another_path": {"mechanism": "associative: the centre takes a new group, and the bond breaks afterwards", "points": ["the reactants' complex", "saddle 1", "intermediate 1", {"point": "saddle 3", "what": "Between the two ends of its descents, B6–O5 breaks, H17 moves from O9 to O5 and H21 moves from O11 to O12.", "unstable_mode_per_cm": "165i", "that_mode_mostly_changes": ["O5–B6"], "free_energy_at_25_C_kJ_per_mol": {"ωB97M-V": 49.3, "PBE0-D3(BJ)": 51.8, "r²SCAN-D4": 44.9, "LC-ωPBE-D3(BJ)": 57.1, "ωB97M-V in C-PCM": 60.0}, "energy_without_thermal_terms_by_ωB97M-V_kJ_per_mol": -26.9, "centre": "B6", "centre's_charge": 1.08, "centre's_neighbours": [{"atoms": "B6–O5", "group": "OH(Si), which leaves", "length_ang": 2.001, "bond_order": 0.27, "charge": -0.83, "hydrogen_bonds_accepted": 0}, {"atoms": "B6–F7", "group": "F", "length_ang": 1.355, "bond_order": 0.82, "charge": -0.46, "hydrogen_bonds_accepted": 0, "angle_from_the_leaving_atom": 98}, {"atoms": "B6–F8", "group": "F", "length_ang": 1.356, "bond_order": 0.82, "charge": -0.46, "hydrogen_bonds_accepted": 0, "angle_from_the_leaving_atom": 97}, {"atoms": "B6–O11", "group": "OH", "length_ang": 1.374, "bond_order": 0.94, "charge": -0.74, "hydrogen_bonds_accepted": 1, "angle_from_the_leaving_atom": 103}]}, "the products' complex"], "barrier_at_25_C_kJ_per_mol": {"ωB97M-V": 49.3, "PBE0-D3(BJ)": 51.8, "r²SCAN-D4": 45.3, "LC-ωPBE-D3(BJ)": 57.1, "ωB97M-V in C-PCM": 60.0}}, "other_minima": [{"point": "intermediate 3", "what": "an adduct", "molecules": "BSiH₄O₅F₂⁻ + 2 H₃O⁺ + H₂O", "free_energy_at_25_C_kJ_per_mol": {"ωB97M-V": 7.9, "PBE0-D3(BJ)": 3.8, "r²SCAN-D4": -0.4, "LC-ωPBE-D3(BJ)": 4.7, "ωB97M-V in C-PCM": 22.7}, "energy_without_thermal_terms_by_ωB97M-V_kJ_per_mol": -69.0, "centre": "B6", "centre's_charge": 1.02, "centre's_neighbours": [{"atoms": "B6–O5", "group": "O(Si), which leaves", "length_ang": 1.48, "bond_order": 0.71, "charge": -0.89, "hydrogen_bonds_accepted": 1}, {"atoms": "B6–F7", "group": "F", "length_ang": 1.425, "bond_order": 0.71, "charge": -0.51, "hydrogen_bonds_accepted": 0, "angle_from_the_leaving_atom": 109}, {"atoms": "B6–F8", "group": "F", "length_ang": 1.409, "bond_order": 0.73, "charge": -0.51, "hydrogen_bonds_accepted": 0, "angle_from_the_leaving_atom": 110}, {"atoms": "B6–O10", "group": "OH", "length_ang": 1.461, "bond_order": 0.76, "charge": -0.73, "hydrogen_bonds_accepted": 1, "angle_from_the_leaving_atom": 107}], "imaginary_modes_counted_as_real_per_cm": ["9i"]}], "net_reaction": {"about": "That bond's reaction with the neutral reagent, between separate molecules in the continuum with no explicit water, each at 1 mol/L but for water, which is pure. Against eight measured equilibria, ωB97M-V's net reactions are 28 kJ/mol (109%) too favourable for the four in which HF replaces a borate's OH, and 6 (47%) off on average for the rest.", "smiles": "O + O[Si](O)(O)OB(F)F >> OB(F)F + O[Si](O)(O)O", "free_energy_at_25_C_kJ_per_mol": {"ωB97M-V": -15.4, "PBE0-D3(BJ)": -16.2, "r²SCAN-D4": -16.0, "LC-ωPBE-D3(BJ)": -15.6, "CCSD(T)": -14.7, "ωB97M-V in C-PCM": -13.6}, "energy_without_thermal_terms_by_ωB97M-V_kJ_per_mol": -1.5}, "other_saddles_or_held_points": {"about": "These are the structures' own B3LYP-D4 energies, with no thermal terms, above the reactants' complex. None is on the paths above.", "list": [{"between": ["intermediate 3", "intermediate 1"], "is_a_saddle": true, "energy_kJ_per_mol": -33.3, "changing_bonds_ang": ["O–H 1.17", "O–H 1.25"]}, {"between": ["the products' complex", "an adduct"], "is_a_saddle": true, "energy_kJ_per_mol": 10.9, "changing_bonds_ang": ["O–B 1.97", "O–H 1.29", "O–H 1.14"]}, {"between": ["the products' complex", "intermediate 3"], "is_a_saddle": false, "energy_kJ_per_mol": 17.3, "changing_bonds_ang": ["O–B 3.10"]}]}, "starts_in_the_search": 9763, "doubts": ["Some of these results are doubtful; see the notes after them."], "series": ["B–OSi(OH)₃, with OH or F on the centre, in which what changes is the number of F groups on the centre", "BF₂–OSi(OH)₃ with each etchant"], "structures_ang": {"the separate cluster": ["O -1.781 0.660 1.053", "Si -0.411 -0.077 0.591", "O 0.725 0.113 1.736", "O -0.546 -1.670 0.285", "O -0.028 0.740 -0.793", "B 0.957 0.749 -1.697", "F 0.916 1.581 -2.739", "F 2.023 -0.056 -1.617", "H -2.229 0.372 1.863", "H 1.533 -0.423 1.716", "H -1.158 -1.988 -0.396"], "the reactants' complex": ["O -1.499 -0.351 -1.294", "Si -1.268 -1.283 0.033", "O 0.081 -2.158 0.004", "O -2.467 -2.335 0.331", "O -1.165 -0.148 1.246", "B -1.940 0.872 1.649", "F -3.149 1.103 1.130", "F -1.525 1.702 2.604", "O -0.235 2.118 -1.078", "O 1.983 1.133 -0.291", "O 2.176 -1.220 -1.448", "O 1.612 0.335 2.113", "H -1.610 -0.757 -2.168", "H 0.864 -1.850 -0.518", "H -3.378 -2.021 0.443", "H 2.105 0.267 -0.793", "H 0.672 0.076 2.093", "H -0.167 2.647 -1.888", "H 1.102 1.561 -0.623", "H -0.770 1.327 -1.315", "H 3.026 -1.670 -1.309", "H 2.023 -1.245 -2.408", "H 1.673 1.025 2.793", "H 1.855 0.871 0.696"], "saddle 1": ["O 2.013 -0.357 0.226", "Si 1.161 0.321 1.444", "O -0.360 -0.232 1.357", "O 1.952 0.024 2.827", "O 1.020 1.954 1.271", "B 0.850 2.861 0.302", "F 0.977 2.570 -0.995", "F 0.561 4.127 0.605", "O 0.465 -1.550 -1.695", "O -0.902 -2.676 0.375", "O -1.936 1.314 -0.340", "O -0.933 0.261 -2.488", "H 2.979 -0.284 0.182", "H -0.557 -1.169 1.089", "H 1.682 0.441 3.659", "H -0.073 -2.083 -1.056", "H 1.156 -1.129 -1.127", "H -0.263 -0.630 -2.112", "H -1.633 -0.087 -3.067", "H -1.846 -2.885 0.285", "H -1.526 0.764 0.364", "H -2.894 1.218 -0.225", "H -1.389 0.683 -1.680", "H -0.504 -3.454 0.800"], "intermediate 1": ["O 1.426 -1.533 -1.262", "Si 0.652 -0.212 -1.854", "O 1.451 1.088 -1.209", "O 0.765 -0.256 -3.477", "O -0.852 -0.065 -1.317", "B -1.822 -0.782 -0.554", "F -1.807 -2.161 -0.800", "F -3.099 -0.245 -0.737", "O 0.959 -1.313 1.532", "O -1.545 -0.642 0.966", "O 1.251 1.287 1.398", "O -1.266 1.888 1.734", "H 1.206 -2.410 -1.614", "H 2.330 1.317 -1.550", "H 0.244 0.361 -4.013", "H -1.619 2.554 1.121", "H 1.261 -1.922 2.225", "H 1.314 -1.642 0.677", "H -1.554 0.311 1.275", "H -0.658 -1.014 1.254", "H 1.382 1.324 0.393", "H 1.240 0.297 1.616", "H 0.308 1.618 1.575", "H -1.568 2.152 2.620"], "saddle 2": ["O 0.672 -0.152 2.766", "Si 1.397 0.445 1.437", "O 2.998 0.184 1.573", "O 1.129 2.011 1.133", "O 0.693 -0.495 0.248", "B 0.851 -0.346 -1.227", "F 1.001 -1.598 -1.803", "F 1.923 0.498 -1.494", "O -2.445 -1.192 -1.494", "O -0.389 0.274 -1.807", "O -0.929 -2.200 0.808", "O -0.842 2.594 -0.679", "H 0.937 0.159 3.644", "H 3.606 0.656 0.983", "H 0.382 2.286 0.549", "H -2.183 -1.767 -0.751", "H -2.620 -1.791 -2.237", "H -0.121 -1.372 0.568", "H -0.608 1.187 -1.429", "H -1.236 -0.316 -1.724", "H -0.515 -3.084 0.798", "H -1.295 -2.071 1.703", "H -0.664 3.377 -1.227", "H -1.745 2.714 -0.339"], "intermediate 2": ["O 0.623 -0.146 2.754", "Si 1.382 0.465 1.460", "O 2.973 0.190 1.601", "O 1.105 2.014 1.115", "O 0.693 -0.492 0.239", "B 0.833 -0.317 -1.271", "F 1.015 -1.563 -1.833", "F 1.885 0.553 -1.490", "O -2.415 -1.189 -1.366", "O -0.421 0.272 -1.808", "O -0.965 -2.280 0.776", "O -0.807 2.620 -0.732", "H 0.915 0.072 3.652", "H 3.598 0.668 1.034", "H 0.370 2.290 0.513", "H -2.082 -1.739 -0.623", "H -2.613 -1.810 -2.086", "H 0.013 -1.260 0.515", "H -0.624 1.197 -1.452", "H -1.272 -0.330 -1.675", "H -0.588 -3.174 0.708", "H -1.334 -2.215 1.674", "H -0.576 3.381 -1.291", "H -1.710 2.792 -0.417"], "held point 1": ["O -2.895 1.060 1.753", "Si -1.294 0.808 1.501", "O -0.504 1.123 2.898", "O -0.798 1.887 0.387", "O -0.990 -0.744 1.092", "B 2.001 -1.197 0.432", "F 1.781 -2.495 0.217", "F 2.350 -0.833 1.668", "O 1.922 2.219 -0.013", "O 1.896 -0.324 -0.582", "O -1.752 -1.699 -1.398", "O 0.289 -0.753 -2.559", "H -3.534 0.718 1.109", "H -0.605 0.514 3.644", "H 0.165 2.019 0.234", "H 2.420 2.493 0.774", "H 2.207 2.814 -0.726", "H 0.962 -0.590 -1.811", "H 1.992 0.653 -0.354", "H -0.563 -1.172 -2.133", "H -2.595 -1.349 -1.734", "H -1.301 -1.090 0.227", "H -1.830 -2.667 -1.444", "H 0.675 -1.396 -3.182"], "the products' complex": ["O 0.608 2.071 0.482", "Si 1.860 1.152 -0.028", "O 1.455 0.680 -1.550", "O 1.883 -0.226 0.862", "O 3.314 1.853 0.100", "B -0.595 -2.114 -0.766", "F 0.435 -2.782 -1.397", "F -1.800 -2.784 -0.790", "O -1.954 1.034 -0.119", "O -0.779 -0.790 -1.482", "O -2.017 -0.736 1.973", "O -0.224 -1.878 0.666", "H 0.643 2.494 1.355", "H 1.469 1.313 -2.286", "H 2.705 -0.737 0.947", "H -2.600 1.632 -0.529", "H -1.160 1.576 0.094", "H 0.599 -1.324 0.796", "H -1.373 -0.102 -0.999", "H 0.077 -0.304 -1.669", "H -2.824 -1.266 2.072", "H 3.508 2.708 -0.314", "H -2.236 -0.024 1.327", "H -0.993 -1.447 1.254"], "saddle 3": ["O 1.207 2.136 -0.281", "Si 1.918 0.954 0.617", "O 1.913 1.486 2.153", "O 3.376 0.476 0.093", "O 0.938 -0.355 0.393", "B 0.630 -1.315 -1.335", "F 1.637 -0.745 -2.040", "F 0.858 -2.568 -0.871", "O -1.610 0.038 1.217", "O -2.613 -2.073 -0.198", "O -0.647 -0.935 -1.672", "O -1.281 1.468 -0.910", "H 1.509 3.058 -0.233", "H 2.406 1.003 2.835", "H 4.150 1.048 0.206", "H -2.112 -0.747 0.890", "H 0.051 -0.307 0.846", "H -1.946 0.254 2.101", "H -2.490 -2.983 0.117", "H -3.511 -2.046 -0.566", "H -1.064 0.608 -1.409", "H -1.360 -1.446 -1.207", "H -1.578 1.100 -0.008", "H -0.383 1.890 -0.738"], "intermediate 3": ["O -1.905 -0.075 -0.835", "Si -0.702 0.704 -1.647", "O -1.197 2.069 -2.383", "O -0.148 -0.322 -2.779", "O 0.441 0.971 -0.507", "B 0.393 1.938 0.613", "F -0.703 2.827 0.418", "F 1.581 2.696 0.634", "O 0.618 -2.694 1.126", "O 0.239 1.172 1.848", "O 2.092 -0.900 0.009", "O -1.220 -0.828 1.614", "H -2.726 -0.335 -1.282", "H -1.372 2.842 -1.822", "H 0.452 -0.004 -3.471", "H 1.017 -3.124 1.902", "H 0.329 -3.416 0.541", "H -1.618 -0.646 0.711", "H 0.139 1.727 2.636", "H -0.610 0.023 1.803", "H 1.441 -0.131 -0.234", "H 2.503 -1.232 -0.811", "H 1.548 -1.660 0.429", "H -0.591 -1.601 1.488"]}, "notes_on_the_results": {"doubts": ["The highest point of the climb is held point 1, and no saddle, so the barrier is only a rough one."]}, "run_times": ["search by a learned potential (OrbMol-v2) plus a model of solvation (24 atoms): 1,202 s on 32 vCPUs (AMD EPYC).", "convergence of saddles, with the descents to their ends, by B3LYP-D4 in C-PCM water, in PySCF, 9 runs (24 atoms): 314 to 903 s each on 8 vCPUs (AMD EPYC, Intel Xeon).", "relaxation of the lowest candidates by B3LYP-D4 in C-PCM water, in PySCF, 10 runs (24 atoms): 32 to 453 s each on 8 vCPUs (AMD EPYC, Intel Xeon).", "vibrations by B3LYP-D4 in C-PCM water, in PySCF, 10 runs (24 atoms): 562 to 917 s each on 16 vCPUs (AMD EPYC, Intel Xeon).", "def2-TZVPD single points in PySCF, in four functionals in SMD water, and in ωB97M-V also in C-PCM and a vacuum, 17 runs (3 to 24 atoms): 18 to 942 s each on 4 vCPUs (AMD EPYC, Intel Xeon).", "search by a learned potential (OrbMol-v2) plus a model of solvation, 6 runs (11 to 24 atoms): 91 to 1,038 s each on 16 vCPUs (AMD EPYC, Intel Xeon).", "relaxed scan of a bond by B3LYP-D4 in C-PCM water, in PySCF (24 atoms): 755 s on 8 vCPUs (AMD EPYC).", "relaxation of the lowest candidates by B3LYP-D4 in C-PCM water, in PySCF, 5 runs (3 to 13 atoms): 17 to 232 s each on 4 vCPUs (AMD EPYC).", "vibrations by B3LYP-D4 in C-PCM water, in PySCF, 5 runs (3 to 13 atoms): 7 to 215 s each on 4 vCPUs (AMD EPYC, Intel Xeon).", "search by a learned potential (OrbMol-v2) plus a model of solvation, 3 runs (3 to 9 atoms): 10 to 208 s each on 4 vCPUs (AMD EPYC)."]}